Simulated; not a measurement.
{"material": "amorphous Al₀.₈La₀.₂O₁.₅ on GaN", "family": "amorphous insulators on GaN and silicon carbide", "design": {"channel": "GaN", "host": "Al", "guest": "La", "share": 0.2, "nitrogen": 0}, "what": "one periodic stack of amorphous Al₀.₈La₀.₂O₁.₅ and GaN(0001), with two interfaces", "formula": "Al40Ga120La10H18N120O84", "method": "Quenched from the melt with the learned potential PET-MAD, and partly relaxed in r²SCAN with the channel's inner planes held. The barriers use this stack's line-up, HSE06 edges for the channel, and dielectric-dependent PBE0 edges for the vibrating glass. The channel is two mirrored halves, whose backs are capped with hydrogen and face each other across a gap.", "check_against_measurements": {"summary": "Barriers for holes were compared with 18 photoemission values from three groups, mostly of simple oxides on GaN. A change of insulator within one group's values was 0.63 eV off, against 1.03 eV for predicting no change, but among the metal oxides alone it was hardly better than predicting no change. Barriers for electrons failed the same check (1.6 eV off, no better than no change), and oxynitrides, the interface's own dipole and the other properties are unchecked.", "properties": {"barrier for holes": {"bar": "missed, with an error in a change of 0.63 eV, where 0.5 was allowed and predicting no change gives 1.03", "least_change_taken_as_resolved": "0.65 eV"}}, "failed": {"barrier for electrons": "an error in a change of 1.63 eV, against a bar of 0.50 and 1.60 for predicting no change"}}, "known_limit": "Against 12 measured cases on GaN and SiC, ten of this method's conduction edges were within about 0.8 eV, as often high as low. MgO's was about 3 eV too low, and that of an oxide of Al and Ti 1.5 eV too high. So a change in the barrier for electrons between insulators was no better than predicting none.", "caveats": ["By our own rule, a cell is partly crystallised if its cations' strongest Bragg peak is over half a perfect crystal's. Glassy ones have 0.15 to 0.4 of it, and some lie between.", "The hybrid's gaps of these glasses can miss those of real films by about 2 eV either way. Silica's is 9.9 eV against a measured 8.9 (Afanas'ev and Stesmans, 2000), and MgO's barriers on GaN are 2.3 eV for holes and 0.1 for electrons, against a measured 1.2 and 2.8 (Supardan and colleagues, 2019)."], "against_photoemission": "This very pair wasn't compared. In the check's Al₂O₃ on GaN, the insulator's conduction edge over the channel's valence edge is 0.13 eV above the median of 3 series of measurements (whose values span 0.8 eV), and the barrier for holes is within 0.1 eV of the median of 2 series of measurements (whose values span 0.8 eV). This design may miss by another amount.", "quench_ps": 13.8, "partly_crystallised": false, "strongest_bragg_peak_of_the_cations": 0.16, "barriers_ev": {"electrons": 2.693, "holes": 0.878}, "r2scan_gap_at_one_k_point_ev": 1.959, "largest_force_left_ev_angstrom": 0.11, "structure_from_learned_potential": {"lattice_angstrom": [[9.567, 5.524, 0.0], [-9.567, 5.524, 0.0], [0.0, 0.0, 47.122]], "sites_fractional": [["Ga", 0.9995, 0.4977, 0.5973], ["Ga", 0.1674, 0.8332, 0.5943], ["Ga", 0.9993, 0.9984, 0.5943], ["Ga", 0.1678, 0.3278, 0.5981], ["Ga", 0.3297, 0.6675, 0.5958], ["Ga", 0.3381, 0.1706, 0.5932], ["Ga", 0.5012, 0.5053, 0.5939], ["Ga", 0.6658, 0.8328, 0.5928], ["Ga", 0.5007, 0.002, 0.5919], ["Ga", 0.6672, 0.3338, 0.5966], ["Ga", 0.8351, 0.6627, 0.5941], ["Ga", 0.8346, 0.1668, 0.5951], ["N", 0.1649, 0.6651, 0.5822], ["N", 0.3318, 0.0003, 0.581], ["N", 0.1666, 0.1657, 0.5818], ["N", 0.3286, 0.4987, 0.5828], ["N", 0.4961, 0.8301, 0.5806], ["N", 0.5049, 0.3403, 0.5809], ["N", 0.6698, 0.6675, 0.5817], ["N", 0.8341, 0.9977, 0.5808], ["N", 0.6692, 0.1704, 0.5809], ["N", 0.8347, 0.4974, 0.5813], ["N", 0.0004, 0.8324, 0.5814], ["N", 0.0052, 0.3329, 0.5835], ["Ga", 0.1661, 0.6658, 0.5405], ["Ga", 0.3327, 0.9999, 0.5396], ["Ga", 0.1665, 0.1672, 0.5403], ["Ga", 0.3317, 0.4993, 0.5407], ["Ga", 0.4989, 0.8323, 0.5396], ["Ga", 0.5019, 0.3347, 0.5399], ["Ga", 0.6673, 0.6665, 0.5398], ["Ga", 0.8337, 0.0001, 0.5398], ["Ga", 0.6679, 0.1684, 0.54], ["Ga", 0.8335, 0.4989, 0.5404], ["Ga", 0.0, 0.8332, 0.54], ["Ga", 0.0012, 0.3337, 0.5412], ["N", 0.0, 0.5, 0.5267], ["N", 0.1667, 0.8333, 0.5267], ["N", 0.0, 0.0, 0.5267], ["N", 0.1667, 0.3333, 0.5267], ["N", 0.3333, 0.6667, 0.5267], ["N", 0.3333, 0.1667, 0.5267], ["N", 0.5, 0.5, 0.5267], ["N", 0.6667, 0.8333, 0.5267], ["N", 0.5, 0.0, 0.5267], ["N", 0.6667, 0.3333, 0.5267], ["N", 0.8333, 0.6667, 0.5267], ["N", 0.8333, 0.1667, 0.5267], ["Ga", 0.0, 0.5, 0.4852], ["Ga", 0.1667, 0.8333, 0.4852], ["Ga", 0.0, 0.0, 0.4852], ["Ga", 0.1667, 0.3333, 0.4852], ["Ga", 0.3333, 0.6667, 0.4852], ["Ga", 0.3333, 0.1667, 0.4852], ["Ga", 0.5, 0.5, 0.4852], ["Ga", 0.6667, 0.8333, 0.4852], ["Ga", 0.5, 0.0, 0.4852], ["Ga", 0.6667, 0.3333, 0.4852], ["Ga", 0.8333, 0.6667, 0.4852], ["Ga", 0.8333, 0.1667, 0.4852], ["N", 0.1667, 0.6667, 0.4716], ["N", 0.3333, 1.0, 0.4716], ["N", 0.1667, 0.1667, 0.4716], ["N", 0.3333, 0.5, 0.4716], ["N", 0.5, 0.8333, 0.4716], ["N", 0.5, 0.3333, 0.4716], ["N", 0.6667, 0.6667, 0.4716], ["N", 0.8333, 1.0, 0.4716], ["N", 0.6667, 0.1667, 0.4716], ["N", 0.8333, 0.5, 0.4716], ["N", 0.0, 0.8333, 0.4716], ["N", 1.0, 0.3333, 0.4716], ["Ga", 0.1667, 0.6667, 0.4301], ["Ga", 0.3333, 1.0, 0.4301], ["Ga", 0.1667, 0.1667, 0.4301], ["Ga", 0.3333, 0.5, 0.4301], ["Ga", 0.5, 0.8333, 0.4301], ["Ga", 0.5, 0.3333, 0.4301], ["Ga", 0.6667, 0.6667, 0.4301], ["Ga", 0.8333, 1.0, 0.4301], ["Ga", 0.6667, 0.1667, 0.4301], ["Ga", 0.8333, 0.5, 0.4301], ["Ga", 0.0, 0.8333, 0.4301], ["Ga", 1.0, 0.3333, 0.4301], ["N", 0.0, 0.5, 0.4165], ["N", 0.1667, 0.8333, 0.4165], ["N", 0.0, 0.0, 0.4165], ["N", 0.1667, 0.3333, 0.4165], ["N", 0.3333, 0.6667, 0.4165], ["N", 0.3333, 0.1667, 0.4165], ["N", 0.5, 0.5, 0.4165], ["N", 0.6667, 0.8333, 0.4165], ["N", 0.5, 0.0, 0.4165], ["N", 0.6667, 0.3333, 0.4165], ["N", 0.8333, 0.6667, 0.4165], ["N", 0.8333, 0.1667, 0.4165], ["Ga", 0.0, 0.5, 0.375], ["Ga", 0.1667, 0.8333, 0.375], ["Ga", 0.0, 0.0, 0.375], ["Ga", 0.1667, 0.3333, 0.375], ["Ga", 0.3333, 0.6667, 0.375], ["Ga", 0.3333, 0.1667, 0.375], ["Ga", 0.5, 0.5, 0.375], ["Ga", 0.6667, 0.8333, 0.375], ["Ga", 0.5, 0.0, 0.375], ["Ga", 0.6667, 0.3333, 0.375], ["Ga", 0.8333, 0.6667, 0.375], ["Ga", 0.8333, 0.1667, 0.375], ["N", 0.1667, 0.6667, 0.3614], ["N", 0.3333, 1.0, 0.3614], ["N", 0.1667, 0.1667, 0.3614], ["N", 0.3333, 0.5, 0.3614], ["N", 0.5, 0.8333, 0.3614], ["N", 0.5, 0.3333, 0.3614], ["N", 0.6667, 0.6667, 0.3614], ["N", 0.8333, 1.0, 0.3614], ["N", 0.6667, 0.1667, 0.3614], ["N", 0.8333, 0.5, 0.3614], ["N", 0.0, 0.8333, 0.3614], ["N", 1.0, 0.3333, 0.3614], ["H", 0.3333, 1.0, 0.3397], ["H", 0.1667, 0.1667, 0.3397], ["H", 0.3333, 0.5, 0.3397], ["H", 0.5, 0.8333, 0.3397], ["H", 0.6667, 0.6667, 0.3397], ["H", 0.6667, 0.1667, 0.3397], ["H", 0.8333, 0.5, 0.3397], ["H", 0.0, 0.8333, 0.3397], ["H", 1.0, 0.3333, 0.3397], ["Ga", 0.0014, 0.5031, 0.0005], ["Ga", 0.1684, 0.8325, 0.0008], ["Ga", 0.0056, 0.003, 0.0013], ["Ga", 0.17, 0.3344, 0.9996], ["Ga", 0.3378, 0.6695, 0.9994], ["Ga", 0.3384, 0.1657, 0.9979], ["Ga", 0.5037, 0.5025, 0.0026], ["Ga", 0.671, 0.8357, 0.0003], ["Ga", 0.5079, 0.002, 0.0018], ["Ga", 0.6698, 0.3336, 0.0035], ["Ga", 0.8343, 0.6666, 0.0004], ["Ga", 0.8363, 0.1694, 0.9974], ["N", 0.1701, 0.6665, 0.0132], ["N", 0.3363, 0.9998, 0.0133], ["N", 0.1743, 0.1697, 0.0128], ["N", 0.3339, 0.5023, 0.014], ["N", 0.503, 0.8322, 0.0137], ["N", 0.4998, 0.3314, 0.0139], ["N", 0.6697, 0.6698, 0.0145], ["N", 0.8374, 0.0057, 0.0133], ["N", 0.673, 0.1669, 0.0146], ["N", 0.8369, 0.5032, 0.0149], ["N", 0.0039, 0.8341, 0.0141], ["N", 0.0019, 0.3347, 0.0122], ["Ga", 0.1674, 0.6665, 0.0551], ["Ga", 0.3336, 0.0005, 0.0549], ["Ga", 0.1684, 0.1674, 0.0547], ["Ga", 0.3329, 0.5004, 0.0552], ["Ga", 0.5004, 0.8325, 0.0552], ["Ga", 0.499, 0.3323, 0.0554], ["Ga", 0.6675, 0.6676, 0.0556], ["Ga", 0.8337, 0.0014, 0.0548], ["Ga", 0.6683, 0.1662, 0.0556], ["Ga", 0.8343, 0.5012, 0.0558], ["Ga", 0.0004, 0.8333, 0.0553], ["Ga", 0.9997, 0.3328, 0.0544], ["N", 0.0, 0.5, 0.0687], ["N", 0.1667, 0.8333, 0.0687], ["N", 0.0, 0.0, 0.0687], ["N", 0.1667, 0.3333, 0.0687], ["N", 0.3333, 0.6667, 0.0687], ["N", 0.3333, 0.1667, 0.0687], ["N", 0.5, 0.5, 0.0687], ["N", 0.6667, 0.8333, 0.0687], ["N", 0.5, 0.0, 0.0687], ["N", 0.6667, 0.3333, 0.0687], ["N", 0.8333, 0.6667, 0.0687], ["N", 0.8333, 0.1667, 0.0687], ["Ga", 0.0, 0.5, 0.1102], ["Ga", 0.1667, 0.8333, 0.1102], ["Ga", 0.0, 0.0, 0.1102], ["Ga", 0.1667, 0.3333, 0.1102], ["Ga", 0.3333, 0.6667, 0.1102], ["Ga", 0.3333, 0.1667, 0.1102], ["Ga", 0.5, 0.5, 0.1102], ["Ga", 0.6667, 0.8333, 0.1102], ["Ga", 0.5, 0.0, 0.1102], ["Ga", 0.6667, 0.3333, 0.1102], ["Ga", 0.8333, 0.6667, 0.1102], ["Ga", 0.8333, 0.1667, 0.1102], ["N", 0.1667, 0.6667, 0.1238], ["N", 0.3333, 1.0, 0.1238], ["N", 0.1667, 0.1667, 0.1238], ["N", 0.3333, 0.5, 0.1238], ["N", 0.5, 0.8333, 0.1238], ["N", 0.5, 0.3333, 0.1238], ["N", 0.6667, 0.6667, 0.1238], ["N", 0.8333, 1.0, 0.1238], ["N", 0.6667, 0.1667, 0.1238], ["N", 0.8333, 0.5, 0.1238], ["N", 0.0, 0.8333, 0.1238], ["N", 1.0, 0.3333, 0.1238], ["Ga", 0.1667, 0.6667, 0.1653], ["Ga", 0.3333, 1.0, 0.1653], ["Ga", 0.1667, 0.1667, 0.1653], ["Ga", 0.3333, 0.5, 0.1653], ["Ga", 0.5, 0.8333, 0.1653], ["Ga", 0.5, 0.3333, 0.1653], ["Ga", 0.6667, 0.6667, 0.1653], ["Ga", 0.8333, 1.0, 0.1653], ["Ga", 0.6667, 0.1667, 0.1653], ["Ga", 0.8333, 0.5, 0.1653], ["Ga", 0.0, 0.8333, 0.1653], ["Ga", 1.0, 0.3333, 0.1653], ["N", 0.0, 0.5, 0.1789], ["N", 0.1667, 0.8333, 0.1789], ["N", 0.0, 0.0, 0.1789], ["N", 0.1667, 0.3333, 0.1789], ["N", 0.3333, 0.6667, 0.1789], ["N", 0.3333, 0.1667, 0.1789], ["N", 0.5, 0.5, 0.1789], ["N", 0.6667, 0.8333, 0.1789], ["N", 0.5, 0.0, 0.1789], ["N", 0.6667, 0.3333, 0.1789], ["N", 0.8333, 0.6667, 0.1789], ["N", 0.8333, 0.1667, 0.1789], ["Ga", 0.0, 0.5, 0.2205], ["Ga", 0.1667, 0.8333, 0.2205], ["Ga", 0.0, 0.0, 0.2205], ["Ga", 0.1667, 0.3333, 0.2205], ["Ga", 0.3333, 0.6667, 0.2205], ["Ga", 0.3333, 0.1667, 0.2205], ["Ga", 0.5, 0.5, 0.2205], ["Ga", 0.6667, 0.8333, 0.2205], ["Ga", 0.5, 0.0, 0.2205], ["Ga", 0.6667, 0.3333, 0.2205], ["Ga", 0.8333, 0.6667, 0.2205], ["Ga", 0.8333, 0.1667, 0.2205], ["N", 0.1667, 0.6667, 0.234], ["N", 0.3333, 1.0, 0.234], ["N", 0.1667, 0.1667, 0.234], ["N", 0.3333, 0.5, 0.234], ["N", 0.5, 0.8333, 0.234], ["N", 0.5, 0.3333, 0.234], ["N", 0.6667, 0.6667, 0.234], ["N", 0.8333, 1.0, 0.234], ["N", 0.6667, 0.1667, 0.234], ["N", 0.8333, 0.5, 0.234], ["N", 0.0, 0.8333, 0.234], ["N", 1.0, 0.3333, 0.234], ["H", 0.3333, 1.0, 0.2557], ["H", 0.1667, 0.1667, 0.2557], ["H", 0.3333, 0.5, 0.2557], ["H", 0.5, 0.8333, 0.2557], ["H", 0.6667, 0.6667, 0.2557], ["H", 0.6667, 0.1667, 0.2557], ["H", 0.8333, 0.5, 0.2557], ["H", 0.0, 0.8333, 0.2557], ["H", 1.0, 0.3333, 0.2557], ["Al", 0.4809, 0.3349, 0.7145], ["Al", 0.1495, 0.0657, 0.799], ["Al", 0.561, 0.4334, 0.8597], ["O", 0.4087, 0.3372, 0.8396], ["O", 0.0936, 0.2069, 0.7817], ["O", 0.5863, 0.2563, 0.7066], ["O", 0.5848, 0.4906, 0.7313], ["O", 0.6428, 0.8184, 0.7685], ["O", 0.003, 0.1591, 0.682], ["O", 0.5065, 0.9932, 0.9629], ["O", 0.3551, 0.1416, 0.9578], ["O", 0.4768, 0.5263, 0.6337], ["O", 0.2595, 0.9819, 0.8003], ["Al", 0.0606, 0.6717, 0.9392], ["Al", 0.7523, 0.3139, 0.7771], ["Al", 0.3437, 0.4966, 0.9492], ["Al", 0.2468, 0.534, 0.7586], ["O", 0.4897, 0.7637, 0.8338], ["O", 0.9734, 0.807, 0.6832], ["O", 0.6554, 0.0183, 0.6783], ["Al", 0.0816, 0.3415, 0.8028], ["O", 0.1164, 0.6588, 0.6856], ["Al", 0.6579, 0.9952, 0.6422], ["La", 0.0763, 0.1603, 0.9232], ["Al", 0.4356, 0.6002, 0.8886], ["O", 0.6999, 0.8561, 0.9611], ["O", 0.9973, 0.9954, 0.9626], ["O", 0.2157, 0.9, 0.7289], ["Al", 0.935, 0.229, 0.8654], ["O", 0.9437, 0.6735, 0.7379], ["O", 0.6306, 0.8268, 0.632], ["O", 0.4978, 0.3041, 0.8875], ["O", 0.9953, 0.7284, 0.9135], ["O", 0.3368, 0.6974, 0.7797], ["Al", 0.234, 0.7508, 0.6571], ["Al", 0.1021, 0.1244, 0.6588], ["Al", 0.9818, 0.5546, 0.7647], ["O", 0.1945, 0.2973, 0.6392], ["O", 0.1045, 0.7318, 0.7776], ["O", 0.6812, 0.3545, 0.6353], ["O", 0.771, 0.8679, 0.8282], ["Al", 0.3773, 0.3531, 0.6474], ["O", 0.8349, 0.6836, 0.9621], ["O", 0.8658, 0.8944, 0.9151], ["O", 0.9634, 0.2648, 0.8297], ["O", 0.3163, 0.2092, 0.7309], ["Al", 0.3104, 0.6337, 0.8328], ["O", 0.7787, 0.3785, 0.9144], ["O", 0.82, 0.126, 0.6322], ["O", 0.1795, 0.3677, 0.7338], ["O", 0.8349, 0.5033, 0.6866], ["Al", 0.9319, 0.9599, 0.8471], ["Al", 0.8335, 0.1097, 0.6923], ["O", 0.0417, 0.9833, 0.7358], ["O", 0.9825, 0.502, 0.868], ["O", 0.2132, 0.7199, 0.828], ["O", 0.015, 0.9822, 0.6339], ["O", 0.3698, 0.466, 0.9139], ["O", 0.5674, 0.6003, 0.867], ["O", 0.5145, 0.7196, 0.6851], ["O", 0.2851, 0.5802, 0.8699], ["O", 0.7649, 0.9748, 0.7183], ["Al", 0.8365, 0.4956, 0.6484], ["O", 0.9976, 0.9051, 0.7851], ["O", 0.9888, 0.498, 0.6359], ["O", 0.8412, 0.4014, 0.7445], ["O", 0.3199, 0.2271, 0.7898], ["O", 0.8648, 0.2779, 0.6987], ["La", 0.964, 0.6447, 0.8332], ["Al", 0.3502, 0.9824, 0.9485], ["Al", 0.2713, 0.8173, 0.7954], ["La", 0.871, 0.0194, 0.7626], ["O", 0.5672, 0.5646, 0.8111], ["O", 0.8495, 0.4954, 0.7926], ["Al", 0.0625, 0.845, 0.7549], ["La", 0.111, 0.4231, 0.6944], ["La", 0.6584, 0.9792, 0.9268], ["O", 0.498, 0.1199, 0.8318], ["O", 0.1049, 0.0725, 0.8342], ["O", 0.9805, 0.5123, 0.9603], ["Al", 0.442, 0.1193, 0.7956], ["O", 0.3807, 0.9174, 0.917], ["O", 0.3534, 0.8768, 0.681], ["O", 0.8375, 0.1967, 0.9564], ["O", 0.3642, 0.4632, 0.7704], ["O", 0.8602, 0.6627, 0.6335], ["O", 0.5771, 0.2589, 0.7776], ["Al", 0.2531, 0.2868, 0.7571], ["O", 0.4622, 0.9551, 0.7875], ["O", 0.1896, 0.346, 0.9604], ["Al", 0.7679, 0.3546, 0.7104], ["La", 0.6749, 0.6125, 0.7666], ["O", 0.0507, 0.3281, 0.8936], ["Al", 0.0011, 0.824, 0.6478], ["Al", 0.1894, 0.0419, 0.7149], ["O", 0.3753, 0.2091, 0.6307], ["Al", 0.4952, 0.838, 0.7666], ["O", 0.3463, 0.6566, 0.9589], ["Al", 0.6131, 0.7095, 0.8342], ["Al", 0.3432, 0.7456, 0.9256], ["Al", 0.9683, 0.6691, 0.7005], ["Al", 0.8007, 0.3846, 0.8776], ["O", 0.4905, 0.7542, 0.9087], ["O", 0.4686, 0.8638, 0.7301], ["O", 0.3277, 0.6769, 0.6372], ["O", 0.9544, 0.822, 0.8608], ["O", 0.2088, 0.075, 0.6782], ["Al", 0.5901, 0.8749, 0.7041], ["O", 0.2185, 0.62, 0.7289], ["O", 0.7747, 0.1685, 0.7854], ["La", 0.5487, 0.3687, 0.9326], ["O", 0.1908, 0.823, 0.9606], ["La", 0.4574, 0.1198, 0.6669], ["La", 0.3182, 0.1145, 0.8602], ["Al", 0.3859, 0.4105, 0.8075], ["Al", 0.1212, 0.5085, 0.8875], ["Al", 0.4898, 0.6815, 0.6499], ["O", 0.4897, 0.4975, 0.964], ["O", 0.0777, 0.4625, 0.7773], ["O", 0.4273, 0.3494, 0.6808], ["Al", 0.848, 0.8386, 0.9501], ["O", 0.2535, 0.4593, 0.8185], ["O", 0.6833, 0.3331, 0.9653], ["Al", 0.2891, 0.7958, 0.7155], ["O", 0.1688, 0.6224, 0.9173], ["O", 0.1582, 0.8257, 0.6344], ["O", 0.1486, 0.0325, 0.8985], ["O", 0.7658, 0.2131, 0.8692], ["O", 0.9029, 0.0609, 0.8723], ["La", 0.6607, 0.0501, 0.8272], ["Al", 0.8317, 0.3532, 0.9475], ["O", 0.7343, 0.4696, 0.8561], ["O", 0.5139, 0.0072, 0.6304], ["Al", 0.9917, 0.863, 0.8971]]}, "structure_after_r2scan": {"lattice_angstrom": [[9.567, 5.524, 0.0], [-9.567, 5.524, 0.0], [0.0, 0.0, 47.122]], "sites_fractional": [["Ga", 0.9975, 0.4977, 0.5976], ["Ga", 0.1649, 0.8335, 0.5945], ["Ga", 0.9981, 0.9987, 0.5946], ["Ga", 0.1653, 0.3276, 0.5985], ["Ga", 0.3279, 0.6672, 0.596], ["Ga", 0.3364, 0.1712, 0.5939], ["Ga", 0.4992, 0.5049, 0.5943], ["Ga", 0.664, 0.8332, 0.5934], ["Ga", 0.4982, 0.0022, 0.5921], ["Ga", 0.6658, 0.3341, 0.5968], ["Ga", 0.8335, 0.6629, 0.5943], ["Ga", 0.8317, 0.1663, 0.5954], ["N", 0.1634, 0.6656, 0.5823], ["N", 0.3297, 0.001, 0.5812], ["N", 0.1652, 0.1661, 0.582], ["N", 0.3268, 0.4984, 0.5828], ["N", 0.4946, 0.8303, 0.5806], ["N", 0.5031, 0.3403, 0.5812], ["N", 0.6678, 0.6677, 0.5819], ["N", 0.8326, 0.9978, 0.5811], ["N", 0.6671, 0.1704, 0.5808], ["N", 0.8335, 0.4979, 0.5813], ["N", 0.9985, 0.8327, 0.5814], ["N", 0.0029, 0.3327, 0.5837], ["Ga", 0.1659, 0.6659, 0.5407], ["Ga", 0.3325, 0.0001, 0.5399], ["Ga", 0.1664, 0.1673, 0.5405], ["Ga", 0.3314, 0.4993, 0.5409], ["Ga", 0.4987, 0.8324, 0.5397], ["Ga", 0.5017, 0.3347, 0.5402], ["Ga", 0.6671, 0.6666, 0.5401], ["Ga", 0.8335, 0.0001, 0.5401], ["Ga", 0.6677, 0.1685, 0.5401], ["Ga", 0.8334, 0.499, 0.5405], ["Ga", 0.9998, 0.8333, 0.5401], ["Ga", 0.001, 0.3337, 0.5415], ["N", 0.0, 0.5, 0.5267], ["N", 0.1667, 0.8333, 0.5267], ["N", 0.0, 0.0, 0.5267], ["N", 0.1667, 0.3333, 0.5267], ["N", 0.3333, 0.6667, 0.5267], ["N", 0.3333, 0.1667, 0.5267], ["N", 0.5, 0.5, 0.5267], ["N", 0.6667, 0.8333, 0.5267], ["N", 0.5, 0.0, 0.5267], ["N", 0.6667, 0.3333, 0.5267], ["N", 0.8333, 0.6667, 0.5267], ["N", 0.8333, 0.1667, 0.5267], ["Ga", 0.0, 0.5, 0.4852], ["Ga", 0.1667, 0.8333, 0.4852], ["Ga", 0.0, 0.0, 0.4852], ["Ga", 0.1667, 0.3333, 0.4852], ["Ga", 0.3333, 0.6667, 0.4852], ["Ga", 0.3333, 0.1667, 0.4852], ["Ga", 0.5, 0.5, 0.4852], ["Ga", 0.6667, 0.8333, 0.4852], ["Ga", 0.5, 0.0, 0.4852], ["Ga", 0.6667, 0.3333, 0.4852], ["Ga", 0.8333, 0.6667, 0.4852], ["Ga", 0.8333, 0.1667, 0.4852], ["N", 0.1667, 0.6667, 0.4716], ["N", 0.3333, 1.0, 0.4716], ["N", 0.1667, 0.1667, 0.4716], ["N", 0.3333, 0.5, 0.4716], ["N", 0.5, 0.8333, 0.4716], ["N", 0.5, 0.3333, 0.4716], ["N", 0.6667, 0.6667, 0.4716], ["N", 0.8333, 1.0, 0.4716], ["N", 0.6667, 0.1667, 0.4716], ["N", 0.8333, 0.5, 0.4716], ["N", 0.0, 0.8333, 0.4716], ["N", 1.0, 0.3333, 0.4716], ["Ga", 0.1667, 0.6667, 0.4301], ["Ga", 0.3333, 1.0, 0.4301], ["Ga", 0.1667, 0.1667, 0.4301], ["Ga", 0.3333, 0.5, 0.4301], ["Ga", 0.5, 0.8333, 0.4301], ["Ga", 0.5, 0.3333, 0.4301], ["Ga", 0.6667, 0.6667, 0.4301], ["Ga", 0.8333, 1.0, 0.4301], ["Ga", 0.6667, 0.1667, 0.4301], ["Ga", 0.8333, 0.5, 0.4301], ["Ga", 0.0, 0.8333, 0.4301], ["Ga", 1.0, 0.3333, 0.4301], ["N", 0.0, 0.5, 0.4165], ["N", 0.1667, 0.8333, 0.4165], ["N", 0.0, 0.0, 0.4165], ["N", 0.1667, 0.3333, 0.4165], ["N", 0.3333, 0.6667, 0.4165], ["N", 0.3333, 0.1667, 0.4165], ["N", 0.5, 0.5, 0.4165], ["N", 0.6667, 0.8333, 0.4165], ["N", 0.5, 0.0, 0.4165], ["N", 0.6667, 0.3333, 0.4165], ["N", 0.8333, 0.6667, 0.4165], ["N", 0.8333, 0.1667, 0.4165], ["Ga", 0.0, 0.5, 0.375], ["Ga", 0.1667, 0.8333, 0.375], ["Ga", 0.0, 0.0, 0.375], ["Ga", 0.1667, 0.3333, 0.375], ["Ga", 0.3333, 0.6667, 0.375], ["Ga", 0.3333, 0.1667, 0.375], ["Ga", 0.5, 0.5, 0.375], ["Ga", 0.6667, 0.8333, 0.375], ["Ga", 0.5, 0.0, 0.375], ["Ga", 0.6667, 0.3333, 0.375], ["Ga", 0.8333, 0.6667, 0.375], ["Ga", 0.8333, 0.1667, 0.375], ["N", 0.1667, 0.6667, 0.3614], ["N", 0.3333, 1.0, 0.3614], ["N", 0.1667, 0.1667, 0.3614], ["N", 0.3333, 0.5, 0.3614], ["N", 0.5, 0.8333, 0.3614], ["N", 0.5, 0.3333, 0.3614], ["N", 0.6667, 0.6667, 0.3614], ["N", 0.8333, 1.0, 0.3614], ["N", 0.6667, 0.1667, 0.3614], ["N", 0.8333, 0.5, 0.3614], ["N", 0.0, 0.8333, 0.3614], ["N", 1.0, 0.3333, 0.3614], ["H", 0.3333, 1.0, 0.3397], ["H", 0.1667, 0.1667, 0.3397], ["H", 0.3333, 0.5, 0.3397], ["H", 0.5, 0.8333, 0.3397], ["H", 0.6667, 0.6667, 0.3397], ["H", 0.6667, 0.1667, 0.3397], ["H", 0.8333, 0.5, 0.3397], ["H", 0.0, 0.8333, 0.3397], ["H", 1.0, 0.3333, 0.3397], ["Ga", 0.9975, 0.5004, 0.9998], ["Ga", 0.1651, 0.8311, 0.0012], ["Ga", 0.0031, 0.0028, 0.001], ["Ga", 0.1675, 0.3332, 0.9998], ["Ga", 0.3339, 0.6677, 0.999], ["Ga", 0.3353, 0.1634, 0.9983], ["Ga", 0.5011, 0.5011, 0.0016], ["Ga", 0.6686, 0.8333, 0.001], ["Ga", 0.5048, 0.9997, 0.0015], ["Ga", 0.6668, 0.332, 0.003], ["Ga", 0.8354, 0.666, 0.001], ["Ga", 0.8333, 0.1681, 0.9968], ["N", 0.1663, 0.6642, 0.0131], ["N", 0.3342, 0.9981, 0.0136], ["N", 0.172, 0.1686, 0.013], ["N", 0.3325, 0.5018, 0.0138], ["N", 0.5002, 0.8299, 0.0138], ["N", 0.4975, 0.3308, 0.0137], ["N", 0.6687, 0.6667, 0.0143], ["N", 0.8349, 0.0052, 0.0134], ["N", 0.6703, 0.1654, 0.0143], ["N", 0.8342, 0.5008, 0.0149], ["N", 0.0026, 0.8353, 0.0146], ["N", 0.9991, 0.3332, 0.0121], ["Ga", 0.1667, 0.666, 0.0549], ["Ga", 0.3334, 0.0002, 0.055], ["Ga", 0.168, 0.1671, 0.0547], ["Ga", 0.3329, 0.5005, 0.055], ["Ga", 0.4997, 0.8323, 0.0551], ["Ga", 0.4988, 0.3325, 0.0551], ["Ga", 0.6671, 0.6669, 0.0553], ["Ga", 0.8336, 0.0017, 0.0547], ["Ga", 0.668, 0.1661, 0.0553], ["Ga", 0.834, 0.5008, 0.0557], ["Ga", 0.0004, 0.8338, 0.0554], ["Ga", 0.9992, 0.3327, 0.0542], ["N", 0.0, 0.5, 0.0687], ["N", 0.1667, 0.8333, 0.0687], ["N", 0.0, 0.0, 0.0687], ["N", 0.1667, 0.3333, 0.0687], ["N", 0.3333, 0.6667, 0.0687], ["N", 0.3333, 0.1667, 0.0687], ["N", 0.5, 0.5, 0.0687], ["N", 0.6667, 0.8333, 0.0687], ["N", 0.5, 0.0, 0.0687], ["N", 0.6667, 0.3333, 0.0687], ["N", 0.8333, 0.6667, 0.0687], ["N", 0.8333, 0.1667, 0.0687], ["Ga", 0.0, 0.5, 0.1102], ["Ga", 0.1667, 0.8333, 0.1102], ["Ga", 0.0, 0.0, 0.1102], ["Ga", 0.1667, 0.3333, 0.1102], ["Ga", 0.3333, 0.6667, 0.1102], ["Ga", 0.3333, 0.1667, 0.1102], ["Ga", 0.5, 0.5, 0.1102], ["Ga", 0.6667, 0.8333, 0.1102], ["Ga", 0.5, 0.0, 0.1102], ["Ga", 0.6667, 0.3333, 0.1102], ["Ga", 0.8333, 0.6667, 0.1102], ["Ga", 0.8333, 0.1667, 0.1102], ["N", 0.1667, 0.6667, 0.1238], ["N", 0.3333, 1.0, 0.1238], ["N", 0.1667, 0.1667, 0.1238], ["N", 0.3333, 0.5, 0.1238], ["N", 0.5, 0.8333, 0.1238], ["N", 0.5, 0.3333, 0.1238], ["N", 0.6667, 0.6667, 0.1238], ["N", 0.8333, 1.0, 0.1238], ["N", 0.6667, 0.1667, 0.1238], ["N", 0.8333, 0.5, 0.1238], ["N", 0.0, 0.8333, 0.1238], ["N", 1.0, 0.3333, 0.1238], ["Ga", 0.1667, 0.6667, 0.1653], ["Ga", 0.3333, 1.0, 0.1653], ["Ga", 0.1667, 0.1667, 0.1653], ["Ga", 0.3333, 0.5, 0.1653], ["Ga", 0.5, 0.8333, 0.1653], ["Ga", 0.5, 0.3333, 0.1653], ["Ga", 0.6667, 0.6667, 0.1653], ["Ga", 0.8333, 1.0, 0.1653], ["Ga", 0.6667, 0.1667, 0.1653], ["Ga", 0.8333, 0.5, 0.1653], ["Ga", 0.0, 0.8333, 0.1653], ["Ga", 1.0, 0.3333, 0.1653], ["N", 0.0, 0.5, 0.1789], ["N", 0.1667, 0.8333, 0.1789], ["N", 0.0, 0.0, 0.1789], ["N", 0.1667, 0.3333, 0.1789], ["N", 0.3333, 0.6667, 0.1789], ["N", 0.3333, 0.1667, 0.1789], ["N", 0.5, 0.5, 0.1789], ["N", 0.6667, 0.8333, 0.1789], ["N", 0.5, 0.0, 0.1789], ["N", 0.6667, 0.3333, 0.1789], ["N", 0.8333, 0.6667, 0.1789], ["N", 0.8333, 0.1667, 0.1789], ["Ga", 0.0, 0.5, 0.2205], ["Ga", 0.1667, 0.8333, 0.2205], ["Ga", 0.0, 0.0, 0.2205], ["Ga", 0.1667, 0.3333, 0.2205], ["Ga", 0.3333, 0.6667, 0.2205], ["Ga", 0.3333, 0.1667, 0.2205], ["Ga", 0.5, 0.5, 0.2205], ["Ga", 0.6667, 0.8333, 0.2205], ["Ga", 0.5, 0.0, 0.2205], ["Ga", 0.6667, 0.3333, 0.2205], ["Ga", 0.8333, 0.6667, 0.2205], ["Ga", 0.8333, 0.1667, 0.2205], ["N", 0.1667, 0.6667, 0.234], ["N", 0.3333, 1.0, 0.234], ["N", 0.1667, 0.1667, 0.234], ["N", 0.3333, 0.5, 0.234], ["N", 0.5, 0.8333, 0.234], ["N", 0.5, 0.3333, 0.234], ["N", 0.6667, 0.6667, 0.234], ["N", 0.8333, 1.0, 0.234], ["N", 0.6667, 0.1667, 0.234], ["N", 0.8333, 0.5, 0.234], ["N", 0.0, 0.8333, 0.234], ["N", 1.0, 0.3333, 0.234], ["H", 0.3333, 1.0, 0.2557], ["H", 0.1667, 0.1667, 0.2557], ["H", 0.3333, 0.5, 0.2557], ["H", 0.5, 0.8333, 0.2557], ["H", 0.6667, 0.6667, 0.2557], ["H", 0.6667, 0.1667, 0.2557], ["H", 0.8333, 0.5, 0.2557], ["H", 0.0, 0.8333, 0.2557], ["H", 1.0, 0.3333, 0.2557], ["Al", 0.4755, 0.3426, 0.7152], ["Al", 0.1115, 0.0553, 0.7952], ["Al", 0.543, 0.4404, 0.8589], ["O", 0.3909, 0.349, 0.8388], ["O", 0.07, 0.2013, 0.7822], ["O", 0.5762, 0.2597, 0.7057], ["O", 0.5842, 0.4948, 0.7325], ["O", 0.6203, 0.8171, 0.7694], ["O", 0.9894, 0.1532, 0.6819], ["O", 0.4962, 0.9836, 0.9629], ["O", 0.3497, 0.1368, 0.9587], ["O", 0.4718, 0.5267, 0.6337], ["O", 0.2157, 0.9648, 0.7878], ["Al", 0.0295, 0.6746, 0.9409], ["Al", 0.7226, 0.3056, 0.7767], ["Al", 0.3348, 0.4939, 0.9486], ["Al", 0.2234, 0.5234, 0.7573], ["O", 0.461, 0.7621, 0.834], ["O", 0.961, 0.809, 0.6836], ["O", 0.6452, 0.0168, 0.6786], ["Al", 0.0645, 0.3408, 0.8029], ["O", 0.1088, 0.6652, 0.6854], ["Al", 0.6503, 0.9951, 0.6425], ["La", 0.0531, 0.1675, 0.9232], ["Al", 0.4077, 0.5908, 0.8879], ["O", 0.6948, 0.8406, 0.9622], ["O", 0.9914, 0.9976, 0.9625], ["O", 0.1979, 0.8894, 0.7282], ["Al", 0.9076, 0.2266, 0.8651], ["O", 0.9306, 0.673, 0.7382], ["O", 0.6251, 0.8274, 0.6323], ["O", 0.4829, 0.3099, 0.8863], ["O", 0.9785, 0.7383, 0.9136], ["O", 0.3104, 0.6881, 0.7779], ["Al", 0.2271, 0.7495, 0.6567], ["Al", 0.0946, 0.1222, 0.6599], ["Al", 0.9551, 0.543, 0.7649], ["O", 0.1871, 0.2959, 0.6396], ["O", 0.074, 0.7126, 0.7791], ["O", 0.6796, 0.3564, 0.6353], ["O", 0.7407, 0.8806, 0.8293], ["Al", 0.3706, 0.3549, 0.6482], ["O", 0.8617, 0.6924, 0.9626], ["O", 0.8421, 0.8918, 0.9158], ["O", 0.9528, 0.2667, 0.8304], ["O", 0.3153, 0.2135, 0.7315], ["Al", 0.2832, 0.6311, 0.8336], ["O", 0.7615, 0.3752, 0.9137], ["O", 0.8118, 0.1264, 0.6325], ["O", 0.1563, 0.3547, 0.7327], ["O", 0.8304, 0.5059, 0.6867], ["Al", 0.9049, 0.9615, 0.8467], ["Al", 0.8224, 0.1078, 0.6928], ["O", 0.0605, 0.0088, 0.743], ["O", 0.9586, 0.5047, 0.8674], ["O", 0.1922, 0.7221, 0.8278], ["O", 0.0119, 0.9829, 0.6341], ["O", 0.3457, 0.4561, 0.9131], ["O", 0.5455, 0.6046, 0.8663], ["O", 0.5087, 0.7188, 0.6854], ["O", 0.256, 0.5747, 0.8705], ["O", 0.7519, 0.9737, 0.719], ["Al", 0.8338, 0.4969, 0.6487], ["O", 0.9442, 0.8756, 0.7853], ["O", 0.9867, 0.4997, 0.6362], ["O", 0.8187, 0.3926, 0.7446], ["O", 0.2944, 0.2172, 0.7904], ["O", 0.8524, 0.276, 0.6984], ["La", 0.9403, 0.6464, 0.8319], ["Al", 0.3404, 0.9767, 0.9489], ["Al", 0.2467, 0.805, 0.7935], ["La", 0.8405, 0.0195, 0.765], ["O", 0.5506, 0.5735, 0.8099], ["O", 0.8202, 0.4855, 0.7923], ["Al", 0.0559, 0.8462, 0.7583], ["La", 0.0997, 0.418, 0.693], ["La", 0.6459, 0.9532, 0.9263], ["O", 0.4322, 0.098, 0.8287], ["O", 0.075, 0.058, 0.8314], ["O", 0.9657, 0.5064, 0.9603], ["Al", 0.3963, 0.1178, 0.7919], ["O", 0.3635, 0.9128, 0.917], ["O", 0.3475, 0.8741, 0.6804], ["O", 0.8318, 0.1934, 0.9559], ["O", 0.336, 0.4515, 0.7698], ["O", 0.8581, 0.6633, 0.6335], ["O", 0.5477, 0.2466, 0.7764], ["Al", 0.2295, 0.275, 0.7563], ["O", 0.4331, 0.9429, 0.787], ["O", 0.1836, 0.3432, 0.9609], ["Al", 0.7573, 0.3553, 0.7098], ["La", 0.6797, 0.6257, 0.7669], ["O", 0.0162, 0.3285, 0.8946], ["Al", 0.9955, 0.8245, 0.6485], ["Al", 0.1868, 0.0435, 0.7172], ["O", 0.3705, 0.2118, 0.6314], ["Al", 0.4699, 0.8293, 0.766], ["O", 0.3328, 0.651, 0.9587], ["Al", 0.5892, 0.7147, 0.8334], ["Al", 0.3176, 0.7396, 0.9257], ["Al", 0.9602, 0.6737, 0.7012], ["Al", 0.7774, 0.3841, 0.8764], ["O", 0.464, 0.7424, 0.9088], ["O", 0.4512, 0.8589, 0.7295], ["O", 0.3226, 0.6763, 0.6372], ["O", 0.9217, 0.8205, 0.8605], ["O", 0.2003, 0.0748, 0.6801], ["Al", 0.5767, 0.8733, 0.7044], ["O", 0.2058, 0.6107, 0.7269], ["O", 0.7452, 0.1612, 0.7862], ["La", 0.5288, 0.352, 0.9321], ["O", 0.179, 0.8208, 0.9612], ["La", 0.4473, 0.1167, 0.6677], ["La", 0.2876, 0.1273, 0.8592], ["Al", 0.3689, 0.4179, 0.8064], ["Al", 0.0921, 0.5098, 0.8882], ["Al", 0.4853, 0.6814, 0.6503], ["O", 0.4832, 0.4954, 0.9629], ["O", 0.0546, 0.453, 0.7762], ["O", 0.4157, 0.3581, 0.6821], ["Al", 0.8492, 0.8365, 0.9501], ["O", 0.2352, 0.463, 0.8181], ["O", 0.6742, 0.3284, 0.9648], ["Al", 0.2719, 0.7876, 0.7142], ["O", 0.1413, 0.623, 0.918], ["O", 0.1526, 0.8267, 0.6345], ["O", 0.123, 0.0374, 0.8981], ["O", 0.7386, 0.2122, 0.8668], ["O", 0.8891, 0.065, 0.8738], ["La", 0.609, 0.0395, 0.826], ["Al", 0.8202, 0.3475, 0.9462], ["O", 0.7137, 0.4723, 0.8551], ["O", 0.5071, 0.0073, 0.6306], ["Al", 0.9694, 0.8671, 0.896]]}, "definitions": "The barrier for holes is the channel's valence edge less the insulator's, and that for electrons is the insulator's conduction edge less the channel's. By our own rule, the glass's valence edge passes over one filled level for every 20 anions, which in oxides usually puts it 0.2 to 0.7 eV under the highest, and with nitrogen can put it further. Its conduction edge passes over up to as many empty levels that are spread over fewer than ten atoms.", "run_times": ["r²SCAN and HSE06 on the channel's crystal (4 atoms): 11 s on 16 vCPUs (Intel Xeon).", "melt, quench and vibrations of the glass with PET-MAD, 6 runs (115 atoms): 1,783 to 2,730 s each on 4 vCPUs (AMD EPYC).", "r²SCAN relaxation of the glass in the DFT code, 6 runs (115 atoms): 101 to 402 s each on 16 vCPUs (AMD EPYC, Intel Xeon).", "levels of the glass in the DFT code, once with HSE06 and twice with dielectric-dependent PBE0, 6 runs (115 atoms): 206 to 384 s each on 16 vCPUs (AMD EPYC, Intel Xeon).", "melt and quench of the insulator on the channel with PET-MAD, 10 runs (302 atoms): 1,534 to 2,166 s each on 16 vCPUs (AMD EPYC, Intel Xeon).", "r²SCAN relaxation of the stack in the DFT code, 10 runs (392 atoms): 335 to 728 s each on 16 vCPUs (AMD EPYC, Intel Xeon)."]}